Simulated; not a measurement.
{"formula": "V2Cu", "space_group": "P2_1/m", "property": "plasma frequency and Fermi velocity", "method": {"name": "r²SCAN", "program": "The DFT code and BoltzTraP2 26.3.1", "known_error": "In our tests on 28 metals, its plasma frequencies missed the measured ones by 13% in the median and were mostly too high, most of all in the magnets Fe and FeSn, at 1.7 and 2.6 times the measured."}, "notes": ["BoltzTraP2 interpolated the bands from 982 irreducible k-points. The sums over the Fermi surface are at 300 K, without spin–orbit coupling. The plasma frequency is Drude's, unscreened. All electrons are taken to have one mean free path λ, which isn't calculated. Correlations that make electrons heavier are left out.", "These are the figures of the magnetic order that is given, and can change much with that order.", "The remaining notes are on the crystal's structure and ground state.", "r²SCAN can give a metal moments that are too large, or that the real one lacks, and can choose the wrong order."], "values": {"plasma_frequency_eV": 3.03, "rms_fermi_velocity_1e5_m_per_s": 2.66, "resistivity_times_mean_free_path_1e-16_ohm_m2": 15.2, "lowest_plasma_frequency_eV": 2.31, "highest_plasma_frequency_eV": 3.56, "resistivity_times_mean_free_path_along_best_axis_1e-16_ohm_m2": 11.0, "resistivity_times_mean_free_path_along_worst_axis_1e-16_ohm_m2": 26.9}, "structure": {"cell": {"a": 2.458, "b": 4.306, "c": 7.267, "beta": 94.04}, "sites": [["V", "2e", 0.0149, 0.25, 0.2378], ["V", "2e", 0.6835, 0.25, 0.5744], ["Cu", "2e", 0.423, 0.25, 0.9104]], "relaxed_in": "r²SCAN", "starting_structure": "a calculated one from the Alexandria database"}, "ground_state": {"method": "r²SCAN", "program": "dft", "energy_above_hull_meV_per_atom": 18, "magnetic_order": "antiferromagnetic"}, "notes_on_the_results": {"notes": ["The plasma frequency is 3.56 eV along a, 3.09 along b and 2.31 normal to the ab plane, with a root mean square of 3.03. On their own k-mesh, these sums have 0.63 states per eV and atom at the Fermi level.", "The resistivity times λ is 11.0 × 10⁻¹⁶ Ω m² at 2° from a, 14.3 along b and 26.9 at 2° from the normal to the ab plane, with a harmonic mean of 15.2."]}, "run_times": {"this_property": ["r²SCAN single point with band energies, 7 runs (12 atoms, 600 k-points, spin-polarised): from 24 s (bands at 144 k-points) to 43 s (bands at 320 k-points) on 16 vCPUs (AMD EPYC), summing to 4.0 min.", "BoltzTraP2, band interpolation and Boltzmann transport, 3 runs (12 atoms, 18 bands): from 8 s (144 irreducible k-points) to 18 s (982 irreducible k-points) on 4 vCPUs (Intel Xeon), summing to 37 s.", "Together these used 67 vCPU-minutes."]}}